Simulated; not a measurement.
{"formula": "Ta", "space_group": "Im-3m", "property": "dilute substitutional solute", "of": {"solute": "Fe"}, "method": {"name": "r²SCAN supercell, relaxed in a fixed cell and corrected for its strain", "program": "dft", "known_error": "In pure non-magnetic metals, plain r²SCAN missed 22 measured heats of solution by 0.13 eV on average and up to 0.5, 32 changes of volume by 0.6 Å³ and up to 3.8, with transition metals' the worst, and 18 bindings with a vacancy by 0.07 eV and up to 0.2, and all three heats at saturation were 0.3 to 0.7 eV too high."}, "notes": ["One atom of Fe took the place of one of Ta in a supercell of 54 atoms that repeats every 9.9 Å, and the atoms were relaxed in the fixed cell.", "No site between the atoms was calculated. Each relaxation kept its starting symmetry, so a lower form with less would have been missed. Zero-point motion and the entropy of vibrations are left out.", "The values leave out spin–orbit coupling.", "The remaining notes are on the crystal's structure and ground state.", "A real form can lie above another if it is made at high pressure or temperature. DFT can also misrank two forms, as r²SCAN puts rutile above anatase, and hcp Co above bcc."], "caution": "The crystal's structure or ground state is in some doubt; see the notes after the results.", "structure": {"cell": {"a": 3.305}, "sites": [["Ta", "2a", 0, 0, 0]], "relaxed_in": "r²SCAN", "starting_structure": "a measured one from the Crystallography Open Database"}, "values": {"replaces": "Ta", "heat_of_solution_from_its_element_eV": 0.39, "heat_of_solution_at_saturation_eV": 0.58, "change_of_volume_Å3_per_solute_atom": -7.3, "solute_moment_μB": 1.7}, "ground_state": {"method": "r²SCAN", "program": "dft", "energy_above_hull_meV_per_atom": 9, "magnetic_order": "none"}, "notes_on_the_results": {"notes": ["Its heat of solution is 0.39 eV, counted from ferromagnetic bcc Fe (space group Im-3m). At saturation the heat is 0.58 eV, with a chemical potential, counted from the element at 0 K, of −0.19 eV for Fe, in equilibrium with solid Ta₇Fe₆ from the Materials Project. The higher that is, the less dissolves. r²SCAN puts the magnetic metal Fe too low in energy beside many of its compounds, so a heat that is counted from it may be some tenths of an eV too high, above all where the solute loses its moment.", "Relaxing moves the nearest atoms: 14 Ta by between 0.08 Å inwards and 0.03 Å outwards. By the cell's stress and the host's bulk modulus, each atom of Fe would shrink the crystal by 7.3 Å³, or 40% of a mean atom's volume. For the fixed cell's strain, 0.02 eV has been taken off its energy there. The Fe has a moment of 1.73 μB. A real solute's may fluctuate or be screened, which this calculation can't show, and its size and heat depend on it.", "The whole cell has a net moment of 0.2 μB.", "The remaining notes are on the crystal's structure and ground state.", "The crystal lies 9 meV per atom above another structure of this formula, a measured one (COD 2105715) in space group P-42_1m."]}, "run_times": {"this_property": ["Choice of a supercell: 4 s on 16 vCPUs (Intel Xeon).", "r²SCAN single point, 3 runs (1 atom, 6,912 k-points): 4 to 5 s each on 4 vCPUs (AMD EPYC), summing to 14 s.", "r²SCAN single point, 2 runs (54 atoms, spin-polarised): 27 s (3×3×3 k-mesh) and 96 s (128 k-points) on 16 vCPUs (AMD EPYC).", "r²SCAN relaxation in a fixed cell, 3 runs (54 atoms, 3×3×3 k-mesh): from 19 s (3 steps) to 43 s (spin-polarised, 4 steps) on 16 vCPUs (AMD EPYC), summing to 82 s.", "Together these used 57 vCPU-minutes.", "Its runs, timed or not, include those on the perfect crystal, but not any shared ones behind its elements' energies and its competing phases."]}}